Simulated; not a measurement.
{"material": "amorphous Y₂O₃", "defect": "C in place of O", "method": "These results are calculated by density functional theory, in the hybrid HSE06 unless a key names another functional. The film is modelled by 6 periodic cells, with no surface, which were chosen from 12 for a low energy and a wide gap. First the learned potential PET-MAD-S 1.6 quenched them from the melt at about 600 K/ps, with springs to keep hot anions from pairing. r²SCAN then aged each by keeping whichever of over 100 local disturbances lowered it, and r²SCAN+rVV10 relaxed it to zero stress. Plain r²SCAN then relaxed its atoms once more. Each site is a random O atom of a cell. The film only relaxes about the defect, and isn't melted or annealed with it, so an impurity that was there during growth may be bonded otherwise. Our plane-wave PAW DFT code relaxed each charge at fixed volume and spin, first in r²SCAN (500 eV) from distorted starts and from the neighbouring charges' structures, and then in HSE06 (450 eV) from the best of those, at the k-point (¼, ¼, ¼), with Γ too for the band edges. Spin–orbit coupling and zero-point motion are left out. Charged cells have Kumagai and Oba's correction, and vertical levels that of Gake et al., both in our own code, with the film's dielectric constants from perturbation theory in r²SCAN, at Γ in one to three of its cells.", "known_error": "In our tests, mostly on vacancies, H and main-group guests in oxides and nitrides, a site's thermodynamic level in HSE06 moved by 0.05 eV in VASP at the same structures (root mean square), by 0.2 in a cell four times as large, and by 0.2 with 60% more starts, which moved a mean of six sites by 0.1. Most hardly moved, and a few by 1 eV or more. Those starts moved HSE06's vertical levels by 0.4 eV, and formation energies in both HSE06 and r²SCAN by 0.2, apart from two sites in Si₃N₄. Where we compared them, HSE06's gaps of such cells lay from about 1.5 eV under measured ones (SiO₂ and AlN) to about 1 over (Nb₂O₅), so whether a level near an edge is in a real film's gap isn't settled.", "check_against_measurements": "In HSE06, eleven vertical levels in amorphous oxides were 0.9 eV from measured absorption, photoemission and detrapping energies (root mean square), which misses our bar of 0.6, though an absorption also has the attraction that these leave out. The error in a change was 1.2 eV, against 2.1 for predicting none. HSE06's thermodynamic levels in two silicate glasses failed against redox potentials in melts: under 80% of pairs were in order, and changes were worse than predicting none. A melt compensates each charge and these cells don't, and the errors follow the defect's charge, by about 1 eV for each unit.", "definitions": "A level is the Fermi level at which two relaxed charges are equal in energy, whatever barrier lies between them. A vertical level keeps the atoms of its first charge, and has no attraction between electron and hole. Each method's edges are its own highest filled and lowest empty levels of the same cell with nothing added. They can be tail states, and they and the film's own traps can lie on the miscoordinated atoms that a fast quench leaves. U is the level at which a charge gains an electron less that at which it loses one. It is given only at sites where every carrier is on or beside the defect, so its mean needn't be the difference of the mean levels. A carrier counts as spread if under about half of it lies in a sphere of 15 atoms' volume. So small a cell can't hold a shallow, hydrogen-like state. A state with no unpaired electron is spin-restricted. Each method has its own state of each charge, which is the lowest that it found, except that one with a spread carrier has to be 0.7 eV lower to count, and one with a carrier trapped elsewhere 0.5 eV. Charges that weren't tried can be lower, as the film itself can trap further carriers. A bond is any contact within 0.45 Å of the covalent radii's sum that no third atom bridges at over 80°. Formation energies have the Fermi level at the method's own valence edge, and exchange atoms with graphite and O₂ molecules. They leave out what the glass itself gained, where undoing the defect shows a gain. An atom's spin or share is that in its Voronoi cell.", "charges_tried": ["+2", "+1", "0", "−1", "−2"], "site": "2 of 6", "place_angstrom": [2.92, 6.2, 7.37], "bonds_of_the_O_that_was_there_in_r2scan": "Y at 2.15, Y at 2.24, Y at 2.27, Y at 2.30 Å", "the_host_cells_atoms_by_number_of_bonds_in_r2scan": {"O": {"3": 4, "4": 47, "5": 11, "6": 1}, "Y": {"5": 3, "6": 27, "7": 12}}, "structure_before_relaxing_made_from_the_r2scan_host": {"lattice_angstrom": [[11.455, 0.092, 0.089], [0.092, 11.572, -0.126], [0.09, -0.124, 11.455]], "positions_angstrom": {"O1": [4.15, 7.59, 1.45], "O2": [3.32, 0.15, 6.39], "O3": [8.5, 4.75, 6.51], "O4": [3.83, 10.41, 1.2], "O5": [8.92, -0.12, 9.25], "O6": [6.04, 8.79, 7.03], "O7": [9.26, 0.54, 0.74], "O8": [3.21, 8.21, 4.24], "O9": [7.37, 13.41, 3.68], "O10": [1.26, 9.61, 11.35], "O11": [6.5, 11.57, 6.21], "O12": [5.16, 11.05, 3.72], "O13": [8.3, 5.73, 9.24], "O14": [3.01, 2.7, 5.67], "O15": [9.29, 10.28, 6.3], "O16": [1.17, 6.9, 1.52], "O17": [6.45, 7.54, 3.89], "O18": [9.6, 9.3, 11.13], "O19": [0.4, 8.62, 5.49], "O20": [8.01, 2.88, 9.54], "O21": [9.29, 7.41, 6.0], "O22": [3.98, 9.68, 9.86], "O23": [5.86, 2.96, 6.08], "O24": [5.26, 3.22, 8.71], "O25": [3.63, 4.9, 2.21], "O26": [6.92, 2.19, 1.05], "O27": [11.32, 3.53, 6.54], "O28": [2.97, 9.13, 7.36], "O29": [8.6, 8.38, 8.49], "O30": [8.04, 9.95, 3.77], "O31": [5.69, 5.8, 7.68], "O32": [11.65, 6.33, 7.05], "O33": [6.07, 7.44, 9.97], "O34": [3.59, 5.32, 4.93], "O35": [9.76, 6.69, 3.42], "O36": [2.46, 3.6, 8.33], "O37": [0.7, 0.8, 0.2], "O38": [7.3, 8.3, 1.05], "O39": [4.67, 4.47, 11.12], "O40": [4.44, 2.32, 3.11], "O41": [-0.59, 4.27, 9.55], "O42": [10.25, 3.59, 0.99], "O43": [6.17, 0.18, 9.04], "O44": [7.22, 5.12, 11.94], "O45": [0.8, 5.19, 4.1], "O46": [1.7, 10.59, 3.31], "O47": [2.89, 6.92, 9.91], "O48": [2.9, 0.8, 9.14], "O49": [0.15, 7.43, 9.55], "O50": [6.61, 10.89, 0.46], "O51": [6.46, 4.93, 3.2], "O52": [9.55, 3.8, 3.85], "O53": [9.9, 0.8, 3.59], "O54": [0.5, 0.48, 5.97], "O55": [8.9, 1.73, 6.65], "O56": [0.16, 10.06, 8.44], "O57": [1.88, 4.11, 11.0], "O58": [9.65, 6.49, 0.62], "O59": [10.59, 9.57, 2.28], "O60": [4.03, 1.57, 0.29], "O61": [0.95, 2.18, 3.07], "O62": [-0.2, 1.56, 8.88], "Y63": [9.75, 3.48, 7.99], "Y64": [6.03, 9.42, 4.78], "Y65": [4.6, 6.49, 3.45], "Y66": [7.4, 3.78, 4.8], "Y67": [0.33, 2.67, 10.79], "Y68": [7.76, 6.56, 2.3], "Y69": [6.23, 4.97, 9.73], "Y70": [1.9, -1.37, 5.56], "Y71": [1.86, 8.81, 9.34], "Y72": [5.47, 3.79, 1.54], "Y73": [1.27, 5.49, 8.82], "Y74": [7.63, 10.21, 7.83], "Y75": [5.14, 0.53, 1.92], "Y76": [10.67, 8.26, 7.6], "Y77": [8.28, 7.58, 10.51], "Y78": [7.5, 0.82, 10.76], "Y79": [4.35, 10.89, 8.0], "Y80": [6.79, 1.95, 7.79], "Y81": [10.51, 11.75, 7.42], "Y82": [4.1, 4.32, 6.89], "Y83": [-0.35, 5.28, 2.22], "Y84": [9.95, 8.81, 4.38], "Y85": [8.99, 4.65, -0.48], "Y86": [1.83, 1.78, 7.3], "Y87": [1.93, 6.74, 5.53], "Y88": [11.24, 8.05, 11.92], "Y89": [11.06, 2.31, 4.8], "Y90": [4.47, 7.55, 8.27], "Y91": [2.95, 5.94, 0.39], "Y92": [11.67, 0.2, 2.39], "Y93": [2.51, 8.91, 2.22], "Y94": [10.78, 11.05, 10.46], "Y95": [3.64, 2.83, 10.08], "Y96": [8.29, 11.86, 4.87], "Y97": [7.64, 6.74, 7.28], "Y98": [2.63, 3.6, 3.69], "Y99": [5.28, 8.99, 0.15], "Y100": [8.83, 2.24, 2.2], "Y101": [10.34, 5.51, 5.44], "Y102": [4.73, 1.3, 5.06], "Y103": [2.81, -0.21, 11.18], "Y104": [8.48, 10.14, 1.53], "C105": [2.92, 6.2, 7.37]}}, "gap_in_hse06_ev": 5.22, "gap_in_r2scan_ev": 4.22, "levels": [{"charges": "+2/+1", "above_valence_edge_in_hse06_ev": 3.0, "below_conduction_edge_in_hse06_ev": 2.23, "above_valence_edge_in_r2scan_ev": 2.24}, {"charges": "+1/0", "above_valence_edge_in_hse06_ev": 3.4, "below_conduction_edge_in_hse06_ev": 1.83, "above_valence_edge_in_r2scan_ev": 2.63}, {"charges": "0/−1", "above_valence_edge_in_hse06_ev": 3.74, "below_conduction_edge_in_hse06_ev": 1.48, "above_valence_edge_in_r2scan_ev": 2.73}, {"charges": "−1/−2", "above_valence_edge_in_hse06_ev": 3.51, "below_conduction_edge_in_hse06_ev": 1.71, "above_valence_edge_in_r2scan_ev": 2.81}, {"charges": "0/−2", "above_valence_edge_in_hse06_ev": 3.63, "below_conduction_edge_in_hse06_ev": 1.59, "above_valence_edge_in_r2scan_ev": 2.77}], "vertical_levels": [{"from_charge": "+2", "to_charge": "+1", "above_valence_edge_in_hse06_ev": 4.14, "below_conduction_edge_in_hse06_ev": 1.08}, {"from_charge": "+1", "to_charge": "+2", "above_valence_edge_in_hse06_ev": 1.83, "below_conduction_edge_in_hse06_ev": 3.39}, {"from_charge": "+1", "to_charge": "0", "above_valence_edge_in_hse06_ev": 4.54, "below_conduction_edge_in_hse06_ev": 0.68}, {"from_charge": "0", "to_charge": "+1", "above_valence_edge_in_hse06_ev": 2.15, "below_conduction_edge_in_hse06_ev": 3.07}, {"from_charge": "−1", "to_charge": "0", "above_valence_edge_in_hse06_ev": 1.85, "below_conduction_edge_in_hse06_ev": 3.38}, {"from_charge": "−1", "to_charge": "−2", "above_valence_edge_in_hse06_ev": 4.38, "below_conduction_edge_in_hse06_ev": 0.84}, {"from_charge": "−2", "to_charge": "−1", "above_valence_edge_in_hse06_ev": 2.61, "below_conduction_edge_in_hse06_ev": 2.61}], "u_by_charge_in_hse06_ev": {"+1": 0.4, "0": 0.35, "−1": -0.23}, "states_in_hse06": [{"charge": "+2", "unpaired_electrons": 2, "carriers": "on or beside the defect", "lowest_of_the_charges_tried_at_fermi_levels": "below 3.00 eV", "formation_energy_in_r2scan_ev": 3.49, "correction_included_in_hse06_ev": 0.38, "bonds_of_the_added_C": "O at 1.31, Y at 2.47, Y at 2.59, Y at 2.62, Y at 2.67 Å", "new_bonds_between_anions": ["O28–C105 at 1.31 Å"], "atoms_with_most_spin": [{"atom": "C105", "spin": 1.23}, {"atom": "O28", "spin": 0.35, "from_the_added_atom_angstrom": 1.3, "bonds": "C at 1.31, Y at 2.41, Y at 2.43, Y at 2.59, Y at 2.80 Å"}], "other_minima": [{"uncorrected_energy_over_this_in_hse06_ev": 0.22, "unpaired_electrons": 2}], "unpaired_electrons_tried_in_either_method": [0, 2], "starts": {"HSE06": 2, "r²SCAN": 20}, "largest_force_ev_per_angstrom": 0.044, "relaxed_positions_of_atoms_that_moved_over_0.15_angstrom": {"O1": [4.08, 7.59, 1.3], "O4": [3.8, 10.38, 1.02], "O6": [6.41, 8.64, 7.01], "O8": [3.01, 8.19, 3.98], "O10": [1.3, 9.46, 11.37], "O13": [8.15, 5.63, 9.28], "O17": [6.32, 7.63, 3.8], "O19": [0.37, 8.74, 5.37], "O20": [8.18, 2.7, 9.47], "O21": [9.41, 7.35, 6.06], "O22": [3.93, 9.69, 9.56], "O26": [7.28, 2.63, 0.79], "O28": [3.85, 9.23, 6.59], "O29": [8.74, 8.29, 8.55], "O31": [5.59, 5.92, 7.69], "O32": [11.89, 6.38, 7.05], "O34": [3.56, 5.56, 5.15], "O36": [2.58, 3.8, 8.18], "O44": [7.1, 5.35, 11.89], "O46": [1.76, 10.68, 3.11], "O47": [2.99, 6.7, 9.62], "O48": [2.95, 0.93, 9.06], "O50": [6.62, 11.03, 0.59], "O62": [-0.09, 1.66, 8.74], "Y69": [6.05, 5.18, 9.79], "Y70": [1.9, -1.22, 5.31], "Y71": [1.87, 8.62, 9.41], "Y73": [1.11, 5.36, 8.93], "Y74": [7.76, 10.15, 7.88], "Y75": [4.94, 0.44, 1.92], "Y79": [4.46, 11.16, 7.94], "Y82": [4.27, 4.28, 6.83], "Y85": [8.75, 4.43, -0.41], "Y87": [1.79, 6.86, 5.27], "Y90": [4.75, 7.78, 8.3], "Y93": [2.42, 8.92, 2.0], "Y94": [10.78, 10.89, 10.5], "Y103": [2.77, -0.21, 11.02], "C105": [2.8, 8.56, 6.99]}}, {"charge": "+1", "unpaired_electrons": 1, "carriers": "on or beside the defect", "lowest_of_the_charges_tried_at_fermi_levels": "above 3.00 eV and below 3.40 eV", "formation_energy_in_r2scan_ev": 5.74, "correction_included_in_hse06_ev": 0.09, "bonds_of_the_added_C": "O at 1.40, Y at 2.39, Y at 2.51, Y at 2.52, Y at 2.53 Å", "new_bonds_between_anions": ["O28–C105 at 1.40 Å"], "atoms_with_most_spin": [{"atom": "C105", "spin": 0.65}, {"atom": "O28", "spin": 0.16, "from_the_added_atom_angstrom": 1.4, "bonds": "C at 1.40, Y at 2.28, Y at 2.36, Y at 2.51, Y at 2.66 Å"}], "unpaired_electrons_tried_in_either_method": [1, 3], "starts": {"HSE06": 1, "r²SCAN": 21}, "largest_force_ev_per_angstrom": 0.022, "relaxed_positions_of_atoms_that_moved_over_0.15_angstrom": {"O1": [4.07, 7.59, 1.29], "O2": [3.28, 0.32, 6.39], "O4": [3.78, 10.38, 1.04], "O6": [6.49, 8.61, 6.95], "O8": [3.05, 8.2, 3.98], "O10": [1.31, 9.45, 11.35], "O13": [8.1, 5.62, 9.3], "O14": [3.09, 2.81, 5.6], "O16": [1.1, 6.78, 1.43], "O17": [6.3, 7.64, 3.78], "O19": [0.32, 8.72, 5.33], "O20": [8.2, 2.67, 9.47], "O21": [9.42, 7.33, 6.07], "O22": [3.95, 9.71, 9.6], "O26": [7.29, 2.65, 0.78], "O28": [3.96, 9.29, 6.59], "O29": [8.76, 8.29, 8.56], "O31": [5.58, 5.94, 7.66], "O32": [11.9, 6.38, 7.07], "O33": [6.1, 7.62, 9.96], "O34": [3.56, 5.57, 5.15], "O36": [2.58, 3.81, 8.19], "O44": [7.06, 5.37, 11.89], "O46": [1.75, 10.64, 3.16], "O47": [2.98, 6.66, 9.68], "O48": [2.93, 0.93, 9.07], "O50": [6.6, 11.04, 0.6], "O57": [1.82, 4.03, 10.88], "O62": [-0.1, 1.66, 8.76], "Y69": [5.97, 5.27, 9.8], "Y70": [1.97, -1.31, 5.39], "Y71": [1.91, 8.59, 9.35], "Y73": [1.11, 5.36, 8.95], "Y74": [7.77, 10.14, 7.88], "Y75": [4.92, 0.44, 1.93], "Y79": [4.45, 11.16, 7.95], "Y82": [4.27, 4.3, 6.83], "Y83": [-0.5, 5.24, 2.21], "Y85": [8.7, 4.43, -0.42], "Y86": [1.83, 1.91, 7.23], "Y87": [1.83, 6.94, 5.35], "Y90": [4.74, 7.85, 8.18], "Y93": [2.41, 8.92, 2.02], "Y94": [10.79, 10.88, 10.51], "Y103": [2.76, -0.22, 11.03], "C105": [2.81, 8.6, 6.99]}}, {"charge": "0", "unpaired_electrons": 0, "carriers": "on or beside the defect", "lowest_of_the_charges_tried_at_fermi_levels": "above 3.40 eV and below 3.63 eV", "formation_energy_in_r2scan_ev": 8.36, "bonds_of_the_added_C": "O at 1.50, Y at 2.36, Y at 2.36, Y at 2.45, Y at 2.60 Å", "new_bonds_between_anions": ["O28–C105 at 1.50 Å"], "other_minima": [{"uncorrected_energy_over_this_in_hse06_ev": 0.13, "unpaired_electrons": 0}, {"uncorrected_energy_over_this_in_hse06_ev": 0.92, "unpaired_electrons": 2}], "unpaired_electrons_tried_in_either_method": [0, 2], "starts": {"HSE06": 3, "r²SCAN": 27}, "largest_force_ev_per_angstrom": 0.02, "relaxed_positions_of_atoms_that_moved_over_0.15_angstrom": {"O1": [4.05, 7.6, 1.29], "O2": [3.27, 0.36, 6.38], "O6": [6.59, 8.56, 6.94], "O8": [3.03, 8.2, 3.97], "O13": [8.11, 5.61, 9.31], "O14": [3.08, 2.84, 5.6], "O16": [1.09, 6.77, 1.41], "O17": [6.28, 7.65, 3.78], "O19": [0.35, 8.74, 5.38], "O20": [8.18, 2.67, 9.46], "O21": [9.46, 7.34, 6.08], "O26": [7.28, 2.66, 0.78], "O28": [4.16, 9.27, 6.44], "O29": [8.78, 8.28, 8.58], "O32": [11.91, 6.37, 7.08], "O33": [6.11, 7.61, 9.94], "O34": [3.59, 5.61, 5.19], "O36": [2.58, 3.81, 8.2], "O41": [-0.73, 4.26, 9.62], "O44": [7.07, 5.37, 11.9], "O46": [1.74, 10.66, 3.17], "O47": [3.0, 6.66, 9.67], "O50": [6.6, 11.04, 0.61], "O62": [-0.12, 1.67, 8.77], "Y64": [5.93, 9.43, 4.9], "Y65": [4.48, 6.58, 3.43], "Y69": [5.97, 5.28, 9.8], "Y70": [1.97, -1.26, 5.43], "Y71": [1.98, 8.66, 9.27], "Y73": [1.12, 5.38, 8.96], "Y74": [7.75, 10.14, 7.89], "Y75": [4.94, 0.45, 1.95], "Y79": [4.32, 11.04, 7.93], "Y82": [4.28, 4.29, 6.84], "Y85": [8.69, 4.43, -0.41], "Y86": [1.82, 1.93, 7.24], "Y87": [1.91, 7.04, 5.49], "Y90": [4.77, 7.85, 8.11], "Y93": [2.38, 8.93, 2.03], "Y94": [10.78, 10.9, 10.51], "Y97": [7.78, 6.68, 7.33], "C105": [2.88, 8.84, 7.09]}}, {"charge": "−1", "unpaired_electrons": 1, "carriers": "on or beside the defect", "formation_energy_in_r2scan_ev": 11.09, "correction_included_in_hse06_ev": 0.05, "bonds_of_the_added_C": "Y at 2.37, Y at 2.47, Y at 2.49, Y at 2.58, Y at 2.98 Å", "atoms_with_most_spin": [{"atom": "C105", "spin": 0.78}], "unpaired_electrons_tried_in_either_method": [1], "starts": {"HSE06": 1, "r²SCAN": 25}, "largest_force_ev_per_angstrom": 0.015, "relaxed_positions_of_atoms_that_moved_over_0.15_angstrom": {"O2": [3.2, 0.33, 6.46], "O3": [8.29, 4.98, 6.26], "O4": [4.1, 10.27, 1.02], "O5": [9.16, -0.22, 9.29], "O6": [6.47, 8.75, 6.89], "O7": [9.61, 0.62, 0.7], "O8": [3.35, 8.15, 4.12], "O9": [7.25, 13.43, 3.43], "O10": [1.56, 9.34, 11.61], "O11": [6.28, 11.79, 6.3], "O12": [5.1, 11.05, 3.85], "O13": [8.19, 5.57, 9.18], "O15": [9.27, 10.64, 6.29], "O16": [1.18, 6.75, 1.87], "O17": [6.31, 7.58, 3.77], "O18": [9.84, 9.17, 11.21], "O20": [8.29, 2.66, 9.27], "O21": [9.32, 7.65, 5.97], "O22": [4.0, 9.66, 9.58], "O23": [5.74, 3.06, 5.99], "O24": [5.32, 3.45, 8.71], "O25": [3.55, 4.77, 2.18], "O26": [7.44, 2.87, 0.63], "O27": [11.18, 2.95, 6.98], "O28": [3.87, 9.37, 6.56], "O29": [8.98, 8.34, 8.53], "O31": [5.59, 5.99, 7.54], "O32": [10.81, 5.88, 7.45], "O33": [6.46, 7.82, 9.57], "O35": [9.68, 6.84, 3.37], "O37": [0.96, 0.65, 0.32], "O38": [7.28, 8.51, 0.9], "O41": [-0.75, 4.04, 9.69], "O43": [6.41, 0.21, 9.06], "O44": [7.16, 5.72, 11.67], "O45": [0.62, 5.09, 4.3], "O46": [1.88, 10.66, 3.31], "O47": [4.02, 6.92, 10.15], "O48": [3.14, 0.87, 9.15], "O49": [1.05, 6.68, 10.5], "O50": [7.0, 11.47, 0.78], "O51": [6.45, 4.92, 3.01], "O54": [0.44, 0.38, 6.06], "O55": [8.62, 2.0, 6.38], "O56": [0.51, 9.52, 8.73], "O57": [1.88, 3.85, 10.95], "O59": [10.72, 9.67, 2.38], "O60": [4.25, 1.54, 0.31], "O62": [0.16, 1.1, 9.14], "Y63": [9.5, 4.02, 7.96], "Y64": [5.51, 9.23, 4.9], "Y65": [4.59, 6.37, 3.31], "Y67": [0.26, 2.48, 10.93], "Y68": [7.67, 6.75, 2.23], "Y69": [5.89, 5.45, 9.79], "Y71": [2.1, 8.33, 9.63], "Y72": [5.36, 3.57, 1.54], "Y73": [0.99, 5.18, 8.85], "Y74": [7.87, 10.14, 7.9], "Y75": [5.15, 0.35, 2.02], "Y76": [10.95, 8.13, 7.52], "Y77": [8.44, 7.53, 10.54], "Y78": [7.79, 0.93, 10.68], "Y79": [4.56, 11.09, 7.88], "Y81": [10.32, 12.34, 7.44], "Y83": [-0.48, 5.21, 2.25], "Y84": [9.91, 9.05, 4.42], "Y85": [8.72, 4.48, -0.39], "Y87": [1.94, 6.77, 5.25], "Y88": [11.36, 7.96, 12.23], "Y90": [4.62, 7.84, 8.0], "Y91": [2.8, 5.84, 0.36], "Y93": [2.65, 8.97, 2.15], "Y94": [11.06, 10.9, 10.37], "Y96": [8.04, 11.86, 4.8], "Y97": [7.69, 6.88, 7.34], "Y99": [5.19, 8.61, -0.11], "Y101": [10.08, 5.74, 5.29], "Y102": [4.59, 1.36, 5.1], "Y103": [2.99, -0.25, 11.09], "Y104": [8.61, 10.22, 1.48], "C105": [2.25, 6.92, 7.6]}}, {"charge": "−2", "unpaired_electrons": 0, "lowest_of_the_charges_tried_at_fermi_levels": "above 3.63 eV", "formation_energy_in_r2scan_ev": 13.9, "correction_included_in_hse06_ev": 0.31, "bonds_of_the_added_C": "Y at 2.32, Y at 2.37, Y at 2.43, Y at 2.50, Y at 2.87 Å", "unpaired_electrons_tried_in_either_method": [0], "starts": {"HSE06": 1, "r²SCAN": 11}, "largest_force_ev_per_angstrom": 0.042, "relaxed_positions_of_atoms_that_moved_over_0.15_angstrom": {"O2": [3.27, 0.29, 6.44], "O3": [8.29, 4.96, 6.3], "O4": [4.09, 10.27, 0.95], "O5": [9.21, -0.19, 9.33], "O6": [6.58, 8.75, 6.94], "O7": [9.58, 0.59, 0.77], "O8": [3.16, 8.13, 4.1], "O9": [7.3, 13.44, 3.5], "O10": [1.53, 9.32, 11.63], "O11": [6.35, 11.72, 6.23], "O12": [4.99, 11.03, 3.78], "O13": [8.21, 5.56, 9.22], "O15": [9.35, 10.62, 6.32], "O16": [1.14, 6.65, 1.87], "O17": [6.32, 7.63, 3.78], "O18": [9.82, 9.16, 11.26], "O20": [8.25, 2.68, 9.35], "O21": [9.32, 7.64, 5.99], "O22": [4.0, 9.62, 9.51], "O24": [5.34, 3.44, 8.73], "O26": [7.44, 2.83, 0.69], "O27": [11.22, 2.9, 7.01], "O28": [4.09, 9.4, 6.42], "O29": [9.05, 8.32, 8.58], "O31": [5.6, 5.97, 7.53], "O32": [10.82, 5.84, 7.43], "O33": [6.5, 7.78, 9.59], "O35": [9.67, 6.83, 3.39], "O37": [0.95, 0.62, 0.33], "O38": [7.28, 8.48, 0.92], "O41": [-0.75, 4.0, 9.72], "O43": [6.46, 0.19, 9.05], "O44": [7.12, 5.64, 11.73], "O45": [0.58, 4.95, 4.34], "O46": [1.9, 10.68, 3.29], "O47": [4.05, 6.91, 10.19], "O48": [3.2, 0.84, 9.11], "O49": [1.03, 6.64, 10.53], "O50": [6.97, 11.42, 0.76], "O53": [9.94, 0.9, 3.75], "O54": [0.53, 0.35, 6.06], "O55": [8.66, 1.99, 6.51], "O56": [0.49, 9.52, 8.78], "O57": [1.91, 3.83, 10.98], "O59": [10.68, 9.67, 2.42], "O60": [4.19, 1.49, 0.27], "O62": [0.22, 1.06, 9.17], "Y63": [9.53, 3.98, 7.99], "Y64": [5.84, 9.4, 4.9], "Y67": [0.28, 2.48, 10.93], "Y68": [7.67, 6.73, 2.24], "Y69": [5.88, 5.45, 9.8], "Y70": [2.07, -1.37, 5.51], "Y71": [2.1, 8.25, 9.58], "Y73": [1.05, 5.18, 8.81], "Y74": [7.96, 10.12, 7.94], "Y75": [5.11, 0.36, 1.96], "Y76": [11.03, 8.12, 7.52], "Y77": [8.46, 7.5, 10.57], "Y78": [7.81, 0.91, 10.71], "Y79": [4.63, 11.04, 7.85], "Y81": [10.43, 12.3, 7.45], "Y83": [-0.49, 5.18, 2.27], "Y84": [9.93, 9.04, 4.46], "Y85": [8.72, 4.44, -0.37], "Y87": [1.9, 6.74, 5.33], "Y88": [11.37, 7.92, 12.24], "Y89": [11.07, 2.45, 4.87], "Y90": [4.55, 7.79, 7.9], "Y91": [2.8, 5.83, 0.37], "Y93": [2.66, 9.01, 2.13], "Y94": [11.08, 10.87, 10.42], "Y97": [7.71, 6.88, 7.4], "Y99": [5.19, 8.6, -0.14], "Y101": [10.06, 5.73, 5.31], "Y103": [2.96, -0.29, 11.02], "C105": [2.22, 6.94, 7.61]}}]}